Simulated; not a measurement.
{"formula": "Ca2OSe", "space_group": "P4/nmm", "property": "relaxed structure and formation energy", "method": {"name": "r²SCAN", "program": "dft", "known_error": "On compounds other than oxides and halides in our tests, it missed measured formation enthalpies by 0.06 eV per atom and volumes by 1.6% on average. Its competing phases and elements may have used any of our builds. Put on one zero, their energies agreed within 0.13 meV per atom in nine of ten, but about one magnetic run in fifty ended in another state."}, "notes": ["A learned potential took the relaxation's first steps, and DFT finished it. No distortion of lower symmetry was looked for, except any that an order of spins or orbitals brings, so the crystal may be unstable against one.", "The hull is built from a list of measured and predicted phases of these elements, in the same method. Most of those were relaxed by a learned potential and then loosely by DFT, which in a few left the potential's cell as it was.", "A label such as Ca1 counts that element's sites, in the structure's order.", "The formation energy is relative to fcc Ca, O₂ molecules and trigonal Se.", "Our list of phases has no other structure of this formula, so none was compared.", "The gap in r²SCAN is typically 20 to 30% too narrow, by our tests."], "caution": "Some of these results are doubtful; see the notes after them.", "values": {"formation_energy_eV_per_atom": -2.698, "energy_above_hull_meV_per_atom": 74, "cohesive_energy_eV_per_atom": 5.08, "band_gap_eV": 2.92, "gap_is_direct": true, "least_direct_gap_eV": 2.92, "density_g_per_cm3": 3.53, "volume_Å3_per_atom": 20.62, "magnetic_order": "none", "dimensions_of_bonding": 3, "is_polar": false, "nearest_neighbours_Å": {"Ca–O": 2.22, "Ca–Se": 2.99}, "neighbours": {"Ca1": "4 O at 2.30 Å, 4 Ca at 3.08 Å and 4 Se at 3.50 Å [distorted CaO₄Se₄ triangular dodecahedron]", "Ca2": "1 O at 2.22 Å and 5 Se (1 at 2.99 and 4 at 3.09 Å) [CaOSe₅ octahedron, angles 86 to 94°]", "O": "5 Ca (1 at 2.22 and 4 at 2.30 Å)", "Se": "9 Ca (1 at 2.99, 4 at 3.09 and 4 at 3.50 Å)"}, "lowest_mixture_of_other_formulas": [{"formula": "CaO", "space_group": "Fm-3m", "share_of_atoms": 0.5, "formation_energy_eV_per_atom": -3.219, "structure_is_from": "the Materials Project"}, {"formula": "CaSe", "space_group": "Fm-3m", "share_of_atoms": 0.5, "formation_energy_eV_per_atom": -2.324, "structure_is_from": "the Materials Project"}], "energy_above_that_mixture_meV_per_atom": 74}, "structure": {"origin_choice": 2, "cell": {"a": 4.358, "c": 8.685}, "sites": [["Ca", "2a", 0.75, 0.25, 0], ["Ca", "2c", 0.25, 0.25, 0.3396], ["O", "2c", 0.25, 0.25, 0.0841], ["Se", "2c", 0.25, 0.25, 0.684]], "relaxed_in": "r²SCAN", "before_relaxation": {"source": "a calculated one from the Alexandria database", "space_group": "P4/nmm", "origin_choice": 2, "cell": {"a": 4.393, "c": 8.75}, "sites": [["Ca", "2a", 0.75, 0.25, 0], ["Ca", "2c", 0.25, 0.25, 0.3398], ["O", "2c", 0.25, 0.25, 0.084], ["Se", "2c", 0.25, 0.25, 0.6829]]}}, "notes_on_the_results": {"notes": ["In a separate calculation of its elastic constants at 0 K, a strain lowered the structure's energy, so it came out mechanically unstable. These values are for it undistorted.", "Through its 4 O and 4 Se, Ca1 shares faces with 8 Ca, edges with 4 Ca, and corners with 12 Ca. Through its 1 O and 5 Se, Ca2 shares faces with 4 Ca, edges with 8 Ca, and corners with 16 Ca (Ca–Se–Ca 119 to 172°).", "No moments survive from a start with parallel spins.", "The band gap is direct, at Γ."]}, "run_times": {"relaxation_and_ground_state": ["The learned potential PET-MAD, first guess at the structure, which DFT may not use (8 atoms): 13 s on 4 vCPUs (AMD EPYC).", "r²SCAN single point, 2 runs (8 atoms): 11 s (64 k-points, spin-polarised) and 11 s (216 k-points) on 4 vCPUs (AMD EPYC).", "r²SCAN relaxation (8 atoms, 64 k-points, 5 steps): 13 s on 4 vCPUs (AMD EPYC).", "r²SCAN single point with band energies, 2 runs (8 atoms, 64 k-points): 7 s (bands at 3 k-points) and 11 s (bands at 58 k-points) on 4 vCPUs (AMD EPYC).", "Together these used 4.4 vCPU-minutes."]}}